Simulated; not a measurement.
{"material": "amorphous SiO₂/largely crystalline HfO₂ with an oxide layer of 50% Ba and 50% La, at 3.6×10¹⁴ cations/cm²", "family": "thinner and thicker dipole layers between amorphous silica and largely crystalline hafnia", "design": {"dopant": "La", "codopant": "Ba", "share": 50, "cations": 4}, "added_cations_1e14_per_cm2": {"Ba": 1.81, "La": 1.81}, "method": "Learned potentials made this structure. NEP89 quenched the two films, and PET-MAD relaxed them, and then, with every mass set to 25 u, melted the middle of the stack at 5000 K, held it at 3200 K for 4.5 ps, cooled it to 1400 K in 9 ps and then to 100 K, and relaxed it. r²SCAN at 500 eV (PAW, Γ point, dipole correction) then relaxed it for up to 12 steps, towards 0.12 eV/Å. Atoms tagged 0 stayed where the potentials put them, and those tagged 2 moved as one body. The undoped stacks' and crystalline oxides' values were calculated beforehand in the DFT code, with the same PAW files. A threshold shift is the vacuum step of a blank, which is the same stack with a layer of HfO₂, less this stack's. The blank's layer has as many cations as this one. What HSE06 adds to the blank is taken from a blank with eight. No cell was tested for whether bonds still join the silica to the hafnia.", "check_against_measurements": "At this dose the method failed its check. With La, Al and Y, mean shifts from the blank were 0.165 V off, where predicting no shift gives 0.166, though the three came out in the measured order. From the stack with no layer, which wasn't the check's zero, they were 0.05 V off. The measured values were interpolated or scaled from other doses, and the other elements and quantities are unchecked at this one. No measured shift was compared for Ba. Measured with La alone, in other stacks: −55 mV for each 10¹⁴/cm² (Suarez-Segovia et al., IEEE Electron Device Letters), and −0.35 V from a cap of unknown dose (Sato et al., VLSI Symposium 2008).", "limits": "There is no silicon channel, gate metal or fixed charge, and the layer was put at the interface by hand. The potentials have no explicit long-range electrostatics. PET-MAD's energies favour large dipoles more than r²SCAN's do, so it probably exaggerates differences between layers. The slab's free faces can set its gap. The melt's height is fixed by an assumed volume for each oxide, which the added thickness mostly repeats.", "note": "This is one small glass. Its step scatters from glass to glass by 0.6 to 1.2 V, depending on the layer, so only the mean of many is a prediction. A state's shares are as the DFT code divides it among the atoms, and another division would give other shares.", "zero_of_the_shifts": "The blank only adds HfO₂ to HfO₂, which should shift nothing, yet its vacuum step lies 0.21 ± 0.05 V from that of the stack with no layer, for an unknown cause. So the zero of these shifts is unsure by about that much, and those from the blank were mostly more negative than the measured ones.", "threshold_shift_of_all_cells_V": {"mean": -0.642, "standard_error": 0.069, "cells": 128, "mean_from_the_stack_with_no_layer": -0.429}, "r2SCAN": {"vacuum_step_hafnia_less_silica_eV": -0.761, "slab_gap_eV": 4.144, "highest_filled_state_shares": {"O": 0.95, "Si": 0.0, "Hf": 0.05, "Ba": 0.0, "La": 0.0}, "lowest_empty_state_shares": {"O": 0.51, "Si": 0.01, "Hf": 0.45, "Ba": 0.01, "La": 0.02}, "threshold_shift_V": -0.877, "largest_force_left_eV_per_angstrom": 0.107, "dopants": {"Ba": {"effective_coordination_number": 5.42, "oxygen_bond_angstrom": 2.761, "share_of_its_oxygens_on_Si": 0.5, "share_of_its_oxygens_on_Hf": 0.6}, "La": {"effective_coordination_number": 5.02, "oxygen_bond_angstrom": 2.415, "share_of_its_oxygens_on_Si": 0.64, "share_of_its_oxygens_on_Hf": 0.55}}, "Si_O_Si_bridges": 43, "oxygens_on_one_Si": 10, "O_O_bonds": 0}, "HSE06_on_that_structure": {"vacuum_step_hafnia_less_silica_eV": -0.856, "slab_gap_eV": 5.201}, "structure_from_the_learned_potentials": {"cell_angstrom": [10.5, 10.5, 28.0], "elements": "O O Si O Si O Si O O O O Si O Si O O Si O O O O O O Si O O O O Si O O O Si Si Si O O Si O O Si O Si O O Si Si O O Si O Si Si O Si Si O O O O O O O O O O O Si O O Si Si O O Hf Hf O O O Hf Hf O O O O Hf Hf O Hf O Hf Hf O O O O O O O Hf Hf O O O O O O O O O Hf Hf O O O Hf Hf O O Hf O Hf O O O O Hf O Hf Hf O Hf Hf O O O O O Hf O Hf O O O O Ba O La Ba O La O O", "tags": "000011001110110101010000001100001000010110110011101011110100011001001010111221221112122122212111212211112111122112121222212221112221122212121221111111111", "positions_angstrom": [[2.664, 7.051, 7.413], [5.564, 3.476, 7.884], [6.219, 0.589, 6.914], [2.446, 10.055, 8.824], [3.65, 2.714, 11.619], [8.196, 10.196, 10.485], [6.163, 3.412, 6.384], [1.375, 8.033, 5.38], [8.624, 4.63, 11.037], [6.67, 6.918, 9.974], [8.888, 6.686, 12.672], [8.824, 4.387, 7.202], [5.992, 9.502, 9.516], [6.264, 1.825, 12.237], [7.292, 1.156, 8.026], [10.352, 3.222, 12.364], [5.41, 6.345, 5.89], [4.128, 7.382, 9.611], [6.736, 7.254, 5.581], [0.123, 0.004, 9.714], [0.376, 8.959, 7.631], [8.032, 5.595, 7.882], [9.531, 3.603, 8.442], [0.558, 3.048, 8.464], [3.46, 4.846, 8.462], [6.916, 9.828, 6.18], [3.102, 1.219, 11.797], [6.271, 1.417, 10.639], [0.179, 8.973, 6.033], [4.008, 6.889, 5.196], [3.392, 2.081, 8.484], [5.607, 4.732, 5.566], [1.042, 4.012, 11.423], [7.649, 8.38, 6.372], [3.836, 6.4, 8.34], [9.908, 4.815, 6.061], [5.872, 1.86, 5.917], [9.606, 0.462, 10.827], [5.21, 6.528, 7.489], [1.346, 8.306, 10.276], [8.853, 3.14, 11.54], [7.77, 8.082, 7.982], [5.533, 8.067, 10.196], [9.238, 6.86, 9.919], [9.162, 8.438, 5.734], [3.307, 0.58, 7.862], [7.939, 6.818, 8.951], [10.229, 0.408, 12.309], [2.462, 3.751, 12.144], [0.934, 4.253, 5.956], [0.534, 5.533, 11.387], [4.21, 3.451, 8.748], [6.955, 0.335, 9.6], [5.136, 8.411, 11.71], [1.011, 9.307, 9.083], [2.601, 9.522, 15.223], [0.987, 2.714, 5.334], [4.338, 3.405, 10.337], [1.383, 4.032, 7.485], [1.86, 5.415, 5.322], [4.829, 0.07, 7.61], [1.108, 3.241, 9.988], [9.13, 1.999, 10.462], [2.594, 0.757, 6.407], [7.766, 3.491, 6.402], [7.62, 2.741, 12.502], [0.278, 0.039, 5.527], [2.464, 6.873, 5.793], [4.06, 10.263, 15.525], [0.528, 1.597, 7.716], [9.446, 6.061, 11.329], [1.073, 1.298, 6.186], [2.059, 8.978, 16.69], [4.602, 8.287, 17.089], [3.558, 5.264, 18.744], [2.468, 8.672, 22.383], [0.997, 8.675, 20.99], [4.896, 10.399, 19.033], [8.968, 8.683, 20.782], [2.47, 1.67, 22.382], [8.942, 8.757, 18.646], [2.257, 1.518, 17.132], [2.312, 6.798, 18.626], [1.322, 10.424, 22.804], [1.441, 0.193, 14.884], [2.469, 5.168, 22.381], [10.386, 3.422, 21.267], [7.614, 2.134, 17.619], [7.722, 5.174, 22.367], [3.767, 6.921, 22.753], [5.132, 6.923, 21.277], [0.925, 0.002, 17.525], [3.766, 10.422, 22.758], [10.28, 1.646, 17.119], [4.788, 5.213, 17.152], [6.023, 0.685, 13.3], [8.969, 1.673, 20.785], [10.238, 10.204, 19.175], [1.0, 5.171, 20.984], [5.13, 10.422, 21.28], [9.256, 5.097, 18.553], [1.274, 3.041, 15.03], [2.379, 10.306, 18.96], [4.9, 3.368, 19.143], [3.714, 8.676, 20.797], [2.707, 8.641, 13.901], [9.823, 6.997, 18.945], [6.954, 10.35, 15.799], [6.074, 3.349, 15.468], [6.244, 8.674, 20.984], [5.133, 3.422, 21.277], [8.523, 0.951, 16.356], [10.368, 3.591, 19.08], [6.246, 1.671, 20.991], [7.346, 5.134, 17.881], [10.387, 6.923, 21.266], [3.32, 8.468, 18.702], [9.019, 6.926, 22.735], [6.576, 10.421, 22.802], [7.721, 8.674, 22.369], [8.972, 5.175, 20.782], [6.087, 6.819, 17.268], [1.322, 3.423, 22.804], [9.017, 10.426, 22.746], [3.718, 1.67, 20.797], [9.5, 9.661, 16.872], [5.539, 10.058, 17.105], [9.136, 1.756, 14.663], [7.724, 1.672, 22.373], [10.384, 10.426, 21.27], [3.766, 3.418, 22.753], [3.542, 1.634, 18.683], [6.131, 3.426, 17.44], [6.246, 5.174, 20.983], [6.577, 3.426, 22.798], [1.324, 6.92, 22.798], [7.054, 8.613, 18.015], [9.017, 3.424, 22.738], [0.403, 1.617, 13.931], [3.718, 5.169, 20.797], [0.898, 3.262, 17.061], [1.0, 1.674, 20.988], [6.578, 6.925, 22.797], [6.845, 6.89, 15.507], [4.895, 6.928, 19.202], [7.068, 8.708, 13.543], [4.989, 2.87, 12.593], [4.377, 1.986, 14.846], [8.251, 4.896, 14.678], [10.056, 4.785, 16.745], [2.869, 9.252, 11.715], [4.927, 1.646, 17.16], [2.47, 3.651, 18.297]]}, "structure_after_r2SCAN": {"cell_angstrom": [10.5, 10.5, 28.0], "elements": "O O Si O Si O Si O O O O Si O Si O O Si O O O O O O Si O O O O Si O O O Si Si Si O O Si O O Si O Si O O Si Si O O Si O Si Si O Si Si O O O O O O O O O O O Si O O Si Si O O Hf Hf O O O Hf Hf O O O O Hf Hf O Hf O Hf Hf O O O O O O O Hf Hf O O O O O O O O O Hf Hf O O O Hf Hf O O Hf O Hf O O O O Hf O Hf Hf O Hf Hf O O O O O Hf O Hf O O O O Ba O La Ba O La O O", "tags": "000011001110110101010000001100001000010110110011101011110100011001001010111221221112122122212111212211112111122112121222212221112221122212121221111111111", "positions_angstrom": [[2.664, 7.051, 7.413], [5.564, 3.476, 7.884], [6.219, 0.589, 6.914], [2.446, 10.055, 8.824], [3.669, 2.859, 11.718], [8.215, 10.174, 10.49], [6.163, 3.412, 6.384], [1.375, 8.033, 5.38], [8.682, 4.531, 11.08], [6.644, 6.926, 9.958], [8.903, 6.62, 12.664], [8.824, 4.387, 7.202], [6.026, 9.515, 9.478], [6.335, 1.782, 12.229], [7.292, 1.156, 8.026], [10.508, 3.176, 12.358], [5.41, 6.345, 5.89], [4.118, 7.402, 9.588], [6.736, 7.254, 5.581], [0.074, -0.038, 9.566], [0.376, 8.959, 7.631], [8.032, 5.595, 7.882], [9.531, 3.603, 8.442], [0.558, 3.048, 8.464], [3.46, 4.846, 8.462], [6.916, 9.828, 6.18], [2.856, 1.493, 12.089], [6.332, 1.446, 10.612], [0.179, 8.973, 6.033], [4.008, 6.889, 5.196], [3.392, 2.081, 8.484], [5.607, 4.732, 5.566], [1.107, 4.062, 11.388], [7.649, 8.38, 6.372], [3.836, 6.4, 8.34], [9.908, 4.815, 6.061], [5.872, 1.86, 5.917], [9.67, 0.375, 10.775], [5.21, 6.528, 7.489], [1.327, 8.257, 10.236], [8.978, 3.05, 11.584], [7.77, 8.082, 7.982], [5.524, 8.101, 10.152], [9.206, 6.813, 9.92], [9.162, 8.438, 5.734], [3.307, 0.58, 7.862], [7.92, 6.813, 8.947], [10.482, 0.204, 12.141], [2.565, 4.031, 12.073], [0.934, 4.253, 5.956], [0.536, 5.552, 11.334], [4.21, 3.451, 8.748], [6.994, 0.339, 9.594], [5.118, 8.451, 11.652], [1.028, 9.283, 9.062], [3.041, 9.04, 14.945], [0.987, 2.714, 5.334], [4.35, 3.359, 10.341], [1.383, 4.032, 7.485], [1.86, 5.415, 5.322], [4.829, 0.07, 7.61], [1.15, 3.25, 9.971], [9.244, 1.936, 10.486], [2.594, 0.757, 6.407], [7.766, 3.491, 6.402], [7.752, 2.605, 12.548], [0.278, 0.039, 5.527], [2.464, 6.873, 5.793], [4.522, 9.7, 15.306], [0.528, 1.597, 7.716], [9.442, 6.005, 11.317], [1.073, 1.298, 6.186], [2.289, 8.603, 16.315], [4.929, 7.813, 16.978], [3.914, 4.732, 18.62], [2.853, 8.102, 22.246], [1.383, 8.105, 20.853], [5.303, 9.862, 18.889], [9.354, 8.114, 20.646], [2.855, 1.1, 22.246], [9.318, 8.21, 18.484], [2.688, 0.954, 16.957], [2.704, 6.293, 18.465], [1.708, 9.854, 22.667], [2.194, -0.169, 14.222], [2.854, 4.598, 22.244], [10.771, 2.852, 21.131], [8.148, 1.93, 17.218], [8.108, 4.604, 22.23], [4.152, 6.351, 22.616], [5.517, 6.353, 21.141], [1.298, -0.535, 17.434], [4.151, 9.852, 22.621], [10.712, 1.114, 17.055], [5.129, 4.735, 17.038], [6.068, 0.558, 13.189], [9.354, 1.103, 20.648], [10.631, 9.61, 19.067], [1.386, 4.601, 20.848], [5.515, 9.853, 21.143], [9.601, 4.523, 18.38], [1.888, 2.578, 14.925], [2.784, 9.747, 18.813], [5.291, 2.832, 18.997], [4.1, 8.107, 20.66], [3.086, 7.994, 13.742], [10.154, 6.426, 18.761], [7.388, 9.945, 15.673], [6.232, 2.967, 15.302], [6.63, 8.104, 20.847], [5.518, 2.852, 21.14], [9.002, 0.546, 16.118], [10.765, 3.059, 18.931], [6.632, 1.101, 20.854], [7.708, 4.704, 17.645], [10.773, 6.353, 21.129], [3.746, 7.938, 18.626], [9.405, 6.356, 22.599], [6.962, 9.851, 22.665], [8.107, 8.104, 22.232], [9.358, 4.605, 20.646], [6.414, 6.344, 17.143], [1.707, 2.853, 22.667], [9.403, 9.856, 22.609], [4.104, 1.1, 20.66], [9.884, 9.183, 16.747], [5.944, 9.564, 16.932], [9.789, 1.326, 14.511], [8.109, 1.102, 22.236], [10.769, 9.856, 21.133], [4.152, 2.848, 22.616], [3.958, 1.097, 18.542], [6.468, 2.966, 17.215], [6.632, 4.604, 20.846], [6.962, 2.856, 22.662], [1.71, 6.35, 22.662], [7.422, 8.122, 17.866], [9.402, 2.854, 22.602], [1.025, 1.36, 13.577], [4.104, 4.599, 20.66], [1.295, 2.745, 16.94], [1.386, 1.104, 20.851], [6.964, 6.355, 22.66], [7.078, 6.53, 15.365], [5.277, 6.388, 19.078], [7.043, 8.426, 13.458], [5.064, 2.822, 12.599], [4.436, 1.567, 14.8], [8.502, 4.609, 14.623], [10.448, 4.242, 16.6], [2.813, 9.033, 11.785], [5.357, 1.119, 17.033], [2.867, 3.093, 18.161]]}, "run_times": ["melt and quench of 2 cells with the learned potential PET-MAD, 64 runs (153 atoms): 1,863 to 4,908 s each on 4 vCPUs (AMD EPYC, Intel Xeon).", "r²SCAN relaxation, 128 runs (153 atoms): 119 to 816 s each on 16 vCPUs (AMD EPYC, Intel Xeon).", "HSE06 single point, 4 runs (153 atoms): 329 to 444 s each on 16 vCPUs (AMD EPYC)."]}